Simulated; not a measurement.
{"material": "amorphous La₀.₆Hf₀.₄O₁.₇ on GaN", "family": "amorphous insulators on GaN and silicon carbide", "design": {"channel": "GaN", "host": "La", "guest": "Hf", "share": 0.4, "nitrogen": 0}, "what": "one cell of amorphous La₀.₆Hf₀.₄O₁.₇", "formula": "Hf15La22O63", "method": "Quenched from the melt with the learned potential PET-MAD, which also gave the vibrations, and relaxed with its cell in r²SCAN (our DFT code). The gap with vibrations is from one snapshot, so its difference from the gap at rest is noisy. A gap is at Γ. It passes over one filled level for every 20 anions, and up to as many empty ones that are spread over fewer than ten atoms. The optical permittivity is from r²SCAN in VASP.", "check_against_measurements": {"summary": "Barriers for holes were compared with 18 photoemission values from three groups, mostly of simple oxides on GaN. A change of insulator within one group's values was 0.63 eV off, against 1.03 eV for predicting no change, but among the metal oxides alone it was hardly better than predicting no change. Barriers for electrons failed the same check (1.6 eV off, no better than no change), and oxynitrides, the interface's own dipole and the other properties are unchecked.", "properties": {"barrier for holes": {"bar": "missed, with an error in a change of 0.63 eV, where 0.5 was allowed and predicting no change gives 1.03", "least_change_taken_as_resolved": "0.65 eV"}}, "failed": {"barrier for electrons": "an error in a change of 1.63 eV, against a bar of 0.50 and 1.60 for predicting no change"}}, "known_limit": "Against 12 measured cases on GaN and SiC, ten of this method's conduction edges were within about 0.8 eV, as often high as low. MgO's was about 3 eV too low, and that of an oxide of Al and Ti 1.5 eV too high. So a change in the barrier for electrons between insulators was no better than predicting none.", "caveats": ["By our own rule, a cell is partly crystallised if its cations' strongest Bragg peak is over half a perfect crystal's. Glassy ones have 0.15 to 0.4 of it, and some lie between.", "The hybrid's gaps of these glasses can miss those of real films by about 2 eV either way. Silica's is 9.9 eV against a measured 8.9 (Afanas'ev and Stesmans, 2000), and MgO's barriers on GaN are 2.3 eV for holes and 0.1 for electrons, against a measured 1.2 and 2.8 (Supardan and colleagues, 2019)."], "quench_ps": 14.4, "partly_crystallised": false, "density_g_cm3": 7.186, "optical_permittivity_zz": 4.126, "gap_ev": {"r2scan": 4.203, "hse06": 5.202, "dielectric_dependent_pbe0": 5.881, "dielectric_dependent_pbe0_with_vibrations": 5.823}, "cations": {"Hf": {"anions_around": 5.867, "median_bond_angstrom": 2.085}, "La": {"anions_around": 6.682, "median_bond_angstrom": 2.475}}, "largest_force_left_ev_angstrom": 0.046, "structure_from_learned_potential": {"lattice_angstrom": [[11.569, 0.0, 0.0], [0.0, 11.569, 0.0], [0.0, 0.0, 11.569]], "sites_fractional": [["O", 0.275, 0.8809, 0.1731], ["La", 0.3142, 0.2364, 0.6852], ["O", 0.2988, 0.2004, 0.4709], ["O", 0.4332, 0.5345, 0.8215], ["La", 0.7464, 0.5197, 0.3944], ["La", 0.1272, 0.9352, 0.8318], ["O", 0.1196, 0.0952, 0.9855], ["La", 0.3039, 0.945, 0.5729], ["O", 0.658, 0.4628, 0.7761], ["O", 0.3289, 0.9672, 0.3763], ["Hf", 0.58, 0.5591, 0.9169], ["O", 0.8879, 0.1939, 0.1], ["O", 0.4423, 0.8262, 0.6607], ["O", 0.5677, 0.9414, 0.3805], ["O", 0.5623, 0.8445, 0.1361], ["Hf", 0.182, 0.7323, 0.1484], ["Hf", 0.7309, 0.9963, 0.4426], ["La", 0.8128, 0.2361, 0.294], ["O", 0.8894, 0.4609, 0.6694], ["La", 0.5686, 0.2561, 0.8892], ["O", 0.845, 0.4285, 0.2195], ["O", 0.8547, 0.864, 0.4437], ["La", 0.8266, 0.4305, 0.0226], ["Hf", 0.1609, 0.9625, 0.3096], ["O", 0.8512, 0.3481, 0.4553], ["O", 0.9543, 0.583, 0.4082], ["O", 0.1844, 0.0679, 0.6773], ["O", 0.2341, 0.3217, 0.8669], ["O", 0.2012, 0.631, 0.5126], ["La", 0.3408, 0.536, 0.3953], ["La", 0.0248, 0.4188, 0.5221], ["O", 0.6172, 0.2616, 0.2364], ["Hf", 0.5156, 0.3791, 0.1719], ["O", 0.1682, 0.4233, 0.3777], ["O", 0.2127, 0.115, 0.2263], ["O", 0.6909, 0.6295, 0.0487], ["O", 0.9685, 0.0098, 0.7366], ["O", 0.4543, 0.6065, 0.5538], ["O", 0.8637, 0.2932, 0.88], ["La", 0.8854, 0.828, 0.2453], ["La", 0.2911, 0.479, 0.9752], ["Hf", 0.5093, 0.4583, 0.6456], ["Hf", 0.2083, 0.26, 0.3376], ["O", 0.1, 0.7962, 0.3028], ["O", 0.0988, 0.3011, 0.1893], ["O", 0.3413, 0.4253, 0.6046], ["La", 0.4841, 0.1634, 0.401], ["O", 0.7163, 0.7001, 0.2867], ["La", 0.7941, 0.774, 0.9414], ["La", 0.2945, 0.6484, 0.691], ["O", 0.5627, 0.514, 0.2738], ["O", 0.6787, 0.1611, 0.4587], ["O", 0.7012, 0.6187, 0.5698], ["O", 0.0475, 0.2596, 0.6523], ["O", 0.013, 0.0009, 0.2207], ["O", 0.0521, 0.4793, 0.0117], ["O", 0.5032, 0.2975, 0.7116], ["La", 0.5689, 0.7585, 0.5113], ["Hf", 0.5808, 0.6667, 0.1833], ["O", 0.6936, 0.1471, 0.7679], ["O", 0.135, 0.5572, 0.8008], ["O", 0.9967, 0.8071, 0.9019], ["Hf", 0.7859, 0.5901, 0.7167], ["O", 0.6255, 0.4073, 0.0156], ["O", 0.4772, 0.0522, 0.1841], ["La", 0.0407, 0.7459, 0.5102], ["O", 0.6092, 0.3963, 0.5209], ["Hf", 0.4352, 0.8942, 0.2606], ["La", 0.3316, 0.1328, 0.0425], ["O", 0.469, 0.5705, 0.0624], ["O", 0.4128, 0.3141, 0.0415], ["O", 0.0124, 0.6903, 0.114], ["O", 0.2356, 0.5861, 0.2061], ["O", 0.8667, 0.0655, 0.5514], ["La", 0.0412, 0.4962, 0.2272], ["O", 0.0619, 0.2002, 0.4224], ["O", 0.7911, 0.9168, 0.0782], ["Hf", 0.6492, 0.0022, 0.1391], ["O", 0.7611, 0.0284, 0.272], ["La", 0.5521, 0.9858, 0.7508], ["O", 0.4539, 0.7269, 0.3106], ["O", 0.8811, 0.5862, 0.8817], ["O", 0.6785, 0.9195, 0.5949], ["O", 0.7556, 0.9246, 0.813], ["O", 0.4173, 0.1017, 0.8702], ["La", 0.7445, 0.2779, 0.6215], ["Hf", 0.0404, 0.1046, 0.5734], ["La", 0.0424, 0.3672, 0.823], ["Hf", 0.0484, 0.1455, 0.1304], ["O", 0.6516, 0.1001, 0.0026], ["Hf", 0.8406, 0.9105, 0.6661], ["O", 0.6585, 0.6829, 0.8209], ["O", 0.1738, 0.8125, 0.682], ["O", 0.2107, 0.6967, 0.9807], ["O", 0.4518, 0.0768, 0.6044], ["O", 0.3799, 0.3313, 0.283], ["Hf", 0.0477, 0.6406, 0.927], ["O", 0.1069, 0.9616, 0.4756], ["La", 0.8356, 0.0985, 0.9094], ["O", 0.8831, 0.744, 0.6763]]}, "structure_after_r2scan": {"lattice_angstrom": [[11.486, -0.306, 0.145], [-0.306, 11.702, 0.173], [0.145, 0.173, 11.602]], "sites_fractional": [["O", 0.2862, 0.9027, 0.1718], ["La", 0.3173, 0.2356, 0.7156], ["O", 0.2977, 0.1136, 0.3978], ["O", 0.4128, 0.576, 0.8538], ["La", 0.7618, 0.5154, 0.3938], ["La", 0.1297, 0.933, 0.8331], ["O", 0.1143, 0.076, 0.98], ["La", 0.3127, 0.9656, 0.5637], ["O", 0.6567, 0.468, 0.7831], ["O", 0.3025, 0.8732, 0.3918], ["Hf", 0.5709, 0.5597, 0.9156], ["O", 0.8862, 0.1738, 0.0899], ["O", 0.4399, 0.8344, 0.6592], ["O", 0.5557, 0.9269, 0.4003], ["O", 0.5628, 0.8308, 0.1423], ["Hf", 0.1788, 0.757, 0.1494], ["Hf", 0.7211, 0.9966, 0.4394], ["La", 0.8091, 0.2378, 0.2754], ["O", 0.8913, 0.4727, 0.6563], ["La", 0.584, 0.2607, 0.8864], ["O", 0.8435, 0.4378, 0.2138], ["O", 0.8373, 0.8666, 0.4474], ["La", 0.8159, 0.4478, 0.0227], ["Hf", 0.1774, 0.9797, 0.3182], ["O", 0.8769, 0.3464, 0.433], ["O", 0.9635, 0.586, 0.4042], ["O", 0.1869, 0.079, 0.6777], ["O", 0.2034, 0.3358, 0.85], ["O", 0.1877, 0.5999, 0.5357], ["La", 0.3458, 0.5356, 0.3925], ["La", 0.0456, 0.4232, 0.5173], ["O", 0.6173, 0.278, 0.2363], ["Hf", 0.5073, 0.3835, 0.1662], ["O", 0.1774, 0.4246, 0.3615], ["O", 0.2145, 0.1251, 0.2017], ["O", 0.6828, 0.6277, 0.0424], ["O", 0.9686, 0.0033, 0.7322], ["O", 0.4419, 0.5922, 0.5722], ["O", 0.8401, 0.3031, 0.887], ["La", 0.8877, 0.837, 0.2513], ["La", 0.282, 0.4622, 0.9715], ["Hf", 0.5297, 0.4551, 0.6319], ["Hf", 0.2124, 0.2571, 0.3235], ["O", 0.0937, 0.8128, 0.2984], ["O", 0.0795, 0.289, 0.206], ["O", 0.3965, 0.3649, 0.5462], ["La", 0.4957, 0.2234, 0.4331], ["O", 0.7278, 0.6896, 0.2801], ["La", 0.7911, 0.7761, 0.9351], ["La", 0.2964, 0.6669, 0.7035], ["O", 0.5632, 0.5057, 0.2881], ["O", 0.6915, 0.162, 0.4457], ["O", 0.6783, 0.5918, 0.5762], ["O", 0.9968, 0.2542, 0.6642], ["O", 0.0174, 0.0134, 0.2397], ["O", 0.0469, 0.4835, 0.0155], ["O", 0.4627, 0.36, 0.7699], ["La", 0.5682, 0.7537, 0.5262], ["Hf", 0.5838, 0.6564, 0.1928], ["O", 0.6905, 0.153, 0.7564], ["O", 0.1451, 0.5723, 0.8203], ["O", 0.9858, 0.8025, 0.8851], ["Hf", 0.7861, 0.5902, 0.7142], ["O", 0.6175, 0.4064, 0.0131], ["O", 0.4922, 0.0335, 0.1921], ["La", 0.0584, 0.7456, 0.5055], ["O", 0.6321, 0.3688, 0.5318], ["Hf", 0.439, 0.8807, 0.2775], ["La", 0.3552, 0.0962, 0.0562], ["O", 0.4676, 0.5461, 0.0841], ["O", 0.4032, 0.296, 0.0494], ["O", 0.0107, 0.6937, 0.1139], ["O", 0.2331, 0.613, 0.2022], ["O", 0.8665, 0.065, 0.5474], ["La", 0.0447, 0.4987, 0.2246], ["O", 0.1054, 0.224, 0.462], ["O", 0.801, 0.9146, 0.0717], ["Hf", 0.6538, 0.9872, 0.1295], ["O", 0.7524, 0.0194, 0.2677], ["La", 0.5541, 0.9922, 0.7535], ["O", 0.4661, 0.7124, 0.3219], ["O", 0.8849, 0.5865, 0.8742], ["O", 0.6713, 0.9222, 0.5991], ["O", 0.7526, 0.9276, 0.8068], ["O", 0.4137, 0.1076, 0.8608], ["La", 0.7856, 0.2612, 0.6071], ["Hf", 0.0424, 0.1061, 0.5836], ["La", 0.0169, 0.3923, 0.8147], ["Hf", 0.0491, 0.1375, 0.1231], ["O", 0.6432, 0.0817, 0.9881], ["Hf", 0.8384, 0.9095, 0.6555], ["O", 0.6572, 0.6826, 0.8147], ["O", 0.1788, 0.8202, 0.6681], ["O", 0.197, 0.7559, 0.974], ["O", 0.456, 0.1091, 0.6107], ["O", 0.3762, 0.3383, 0.2905], ["Hf", 0.05, 0.6531, 0.9373], ["O", 0.1008, 0.9725, 0.4787], ["La", 0.8399, 0.1004, 0.8994], ["O", 0.8747, 0.744, 0.6613]]}, "run_times": ["r²SCAN and HSE06 on the channel's crystal in our DFT code (4 atoms): 11 s on 16 vCPUs (Intel Xeon).", "melt, quench and vibrations of the glass with PET-MAD, 6 runs (100 atoms): 1,805 to 3,463 s each on 4 vCPUs (AMD EPYC).", "r²SCAN relaxation of the glass in our DFT code, 6 runs (100 atoms): 272 to 474 s each on 16 vCPUs (AMD EPYC, Intel Xeon).", "levels of the glass in our DFT code, once with HSE06 and twice with dielectric-dependent PBE0, 6 runs (100 atoms): 453 to 999 s each on 16 vCPUs (AMD EPYC, Intel Xeon).", "melt and quench of the insulator on the channel with PET-MAD, 10 runs (277 atoms): 908 to 1,810 s each on 16 vCPUs (AMD EPYC, Intel Xeon).", "r²SCAN relaxation of the stack in our DFT code, 10 runs (367 atoms): 410 to 1,238 s each on 16 vCPUs (AMD EPYC, Intel Xeon)."]}